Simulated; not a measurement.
{"formula": "Cs3Ce2PuTe6", "space_group": "C2/m", "property": "orbital make-up of the electronic states", "method": {"name": "r²SCAN+rVV10, with Löwdin's projections of the states", "program": "our DFT code", "known_error": "In our tests on 61 crystals, our DFT code and VASP agreed within 0.05 eV on a centre and 1 point on a share nine times in ten, but another choice of orbitals often changes a share by 10 to 60% of itself, and typically moves a centre by 0.1 eV, or by 0.3 for an early metal's d and 0.7 for a metal's p."}, "notes": ["Our DFT code projects the states on free atoms' orbitals, made orthogonal by Löwdin's method, and our own script averages over energy, so counts and shares are approximate.", "A shell's centre is the mean energy of the middle 80% of its filled states, over all its element's atoms, and its marks are the means around their 10% and 90% points. Its count includes its share of the bonds, so a formally empty shell has one too.", "Energies are from the valence-band top, and states are counted down to −12 eV, or −17 for Cs 5p, Ce 5d, Pu 6d, Te 5s and Te 5p. A shell may have gaps between its marks, so its centre is a mean and needn't be a level. Weight in a distant band can pull a mark far out, and the centre too.", "In reality the 5f states of Pu are much changed by spin–orbit coupling and by correlation, which are left out, so their figures are only a rough guide.", "The shares of the highest filled and the lowest empty state are means over any states that are degenerate with them. Those within 0.3 eV can differ, since a flatter band nearby can outweigh that state.", "The rest of the states lies in shells that aren't named, such as most elements' outer s, or in no orbital, as between the atoms. Most metals' empty p shells aren't projected on, so their neighbours' counts and shares take in part of that weight.", "The empty d shell of Cs isn't projected on, so the other atoms' shares take in part of that weight.", "The d shells of Ce and Pu are wide enough to take in part of the neighbours' states, so their weight in the filled states can be too high.", "These states are calculated without spin–orbit coupling, which would split Ce 4f, Cs 5p and Te 5p.", "The remaining notes are on the crystal's structure and ground state.", "r²SCAN leaves the 4f electron of trivalent Ce at the Fermi level, which can make an insulator a metal. A partly filled 4f shell has several states in r²SCAN, and a calculation can end in one that is up to 0.1 eV per atom above the lowest.", "A partly filled 5f shell has several states in r²SCAN, and a calculation can end in one that is up to 0.1 eV per atom above the lowest, with another gap and another ranking of the magnetic orders.", "Beside the open 4f shell of trivalent Ce, Eu or Yb, the gap in r²SCAN+rVV10 usually opens at the 4f levels, and was 4 to 8 times too narrow in our tests on five oxides.", "r²SCAN+rVV10 can choose the wrong magnetic order, or give one to a crystal that really has none."], "caution": "The crystal's structure or ground state is in some doubt; see the notes after the results.", "structure": {"cell": {"a": 8.1, "b": 13.986, "c": 9.234, "beta": 106.99}, "sites": [["Cs", "2a", 0, 0, 0], ["Cs", "4g", 0, 0.3316, 0], ["Ce", "4h", 0, 0.1664, 0.5], ["Pu", "2d", 0, 0.5, 0.5], ["Te", "4i", 0.2358, 0, 0.6963], ["Te", "8j", 0.2299, 0.3354, 0.6951]], "relaxed_in": "r²SCAN+rVV10", "starting_structure": "a calculated one from the Alexandria database"}, "values": {"filled_shells": {"Cs 5p": {"electrons_per_atom": 6.0, "centre_eV": -9.14, "lower_mark_eV": -9.5, "upper_mark_eV": -9.0}, "Ce 5d": {"electrons_per_atom": 1.7, "centre_eV": null, "lower_mark_eV": null, "upper_mark_eV": -1.6}, "Ce 4f": {"electrons_per_atom": 1.2, "centre_eV": -0.15, "lower_mark_eV": -1.4, "upper_mark_eV": 0.0}, "Pu 6d": {"electrons_per_atom": 2.0, "centre_eV": null, "lower_mark_eV": null, "upper_mark_eV": -1.8}, "Pu 5f": {"electrons_per_atom": 5.3, "centre_eV": -1.06, "lower_mark_eV": -2.0, "upper_mark_eV": -0.5}, "Te 5s": {"electrons_per_atom": 1.7, "centre_eV": -10.57, "lower_mark_eV": -10.8, "upper_mark_eV": -9.7}, "Te 5p": {"electrons_per_atom": 4.7, "centre_eV": -2.03, "lower_mark_eV": -3.0, "upper_mark_eV": -1.2}}, "shares_within_0.3_eV_of_the_valence_band_top_percent": {"Ce 4f": 99}, "shares_within_0.3_eV_of_the_conduction_band_bottom_percent": {"Pu 5f": 85, "Te 5p": 6, "Ce 4f": 4, "Ce 5d": 2, "the rest": 2}, "shares_of_the_highest_filled_state_percent": {"Ce 4f": 100}, "shares_of_the_lowest_empty_state_percent": {"Pu 5f": 89, "Ce 5d": 4, "Te 5p": 3, "Ce 4f": 2, "the rest": 1}, "other_spins_edge_below_the_valence_band_top_eV": 0.83, "other_spins_edge_above_the_conduction_band_bottom_eV": 0.77, "top_and_bottom_have_opposite_spins": false}, "ground_state": {"method": "r²SCAN+rVV10", "program": "our DFT code", "energy_above_hull_meV_per_atom": 0, "magnetic_order": "ferromagnetic", "kind_of_order_is_decided_in_this_method": false}, "notes_on_the_results": {"notes": ["Part of Ce 5d lies far down, among the s bands, which pull its lower mark down to −9.0 eV, and can pull its centre too, which comes out at −2.77 eV, so neither is given as a value.", "Part of Pu 6d lies far down, among the s bands, which pull its lower mark down to −10.6 eV, and can pull its centre too, which comes out at −3.56 eV, so neither is given as a value.", "The highest energy at which Cs 5p holds most of the states is −8.74 eV, and the next band begins 5.15 eV above that.", "The remaining notes are on the crystal's structure and ground state.", "The ground state's moments on plutonium are the spins alone, without the orbital moments that spin–orbit coupling brings. The real moments on plutonium, and their order, may be quite different, or they may vanish.", "The magnetic order is undecided, since the lowest states are too close to rank with confidence.", "The magnetic order is in doubt, since the runs that ranked the orders may have filled the orbitals differently."]}, "run_times": {"this_property": ["Our DFT code, r²SCAN+rVV10 relaxation, with its SCF unconverged, 8 runs (spin-polarised): from 6.3 min (12 atoms, 100 k-points) to 27 min (24 atoms, 48 k-points) on 16 vCPUs, summing to 1.9 h.", "Our DFT code, r²SCAN+rVV10 relaxation, 9 runs (spin-polarised): from 13 min (12 atoms, 100 k-points, 4 steps) to 71 min (24 atoms, 24 k-points, 5 steps) on 32 vCPUs (Intel Xeon), summing to 6.4 h.", "Our DFT code, r²SCAN+rVV10 relaxation, 3 runs (12 atoms, spin-polarised): from 3.4 min (36 k-points, 4 steps) to 6.5 min (100 k-points, 5 steps) on 16 vCPUs (Intel Xeon), summing to 14 min.", "Our DFT code, r²SCAN+rVV10 single point, 19 runs (spin-polarised): from 98 s (12 atoms, 45 k-points, light settings) to 27 min (24 atoms, 32 k-points, light settings) on 16 vCPUs, summing to 3.3 h.", "Our DFT code, r²SCAN+rVV10 single point, 2 runs (24 atoms, 48 k-points, spin-polarised): 29 min each on 32 vCPUs (Intel Xeon).", "Our DFT code, r²SCAN+rVV10 single point, with its SCF unconverged, 2 runs (24 atoms, spin-polarised): 6.0 min (32 k-points, light settings) and 22 min (48 k-points) on 16 vCPUs (Intel Xeon).", "Our DFT code, r²SCAN+rVV10 single point with band energies, with its SCF unconverged, 2 runs (12 atoms, 100 k-points, spin-polarised): 2.9 min (bands at 177 k-points) and 7.8 min (bands at 53 k-points) on 16 vCPUs.", "Our DFT code, r²SCAN+rVV10 single point with band energies, 2 runs (12 atoms, 100 k-points, spin-polarised): 5.6 min (bands at 53 k-points) and 15 min (bands at 177 k-points) on 16 vCPUs.", "Our DFT code, r²SCAN+rVV10 single point with density of states (24 atoms, 48 k-points, 196-point k-mesh for the density of states, spin-polarised): 33 min on 32 vCPUs (Intel Xeon).", "Together these used 356 vCPU-hours."]}}